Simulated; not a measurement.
{"formula": "Ni3Co2Te8", "space_group": "C2/m", "property": "altermagnetism and spin splitting", "method": {"name": "r²SCAN", "program": "dft", "known_error": "Its classing of a given order agreed with a second analysis for all 137 antiferromagnets in our tests, so it is as sure as the calculated order and structure."}, "notes": ["The values leave out spin–orbit coupling."], "caution": "The crystal's structure or ground state is in some doubt; see the notes after the results.", "values": {"is_altermagnet": false, "largest_spin_moment_within_a_sphere_μB": 0.68}, "structure": {"cell": {"a": 13.03, "b": 7.567, "c": 6.563, "beta": 111.34}, "sites": [["Ni", "2a", 0, 0, 0], ["Ni", "4h", 0, 0.2499, 0.5], ["Co", "4i", 0.2537, 0, 0.5177], ["Te", "4i", 0.1192, 0, 0.7265], ["Te", "4i", 0.3746, 0, 0.2839], ["Te", "8j", 0.127, 0.2353, 0.2798]], "relaxed_in": "r²SCAN", "starting_structure": "a calculated one from the Alexandria database"}, "ground_state": {"method": "r²SCAN", "program": "dft", "energy_above_hull_meV_per_atom": 98, "magnetic_order": "antiferromagnetic", "kind_of_order_is_decided_in_this_method": false}, "notes_on_the_results": {"notes": ["In the calculated order, spins are opposed in all of the Ni1–Ni1 pairs at 6.56 Å and in all at 7.53 Å. An element's sites are numbered as they come in the structure. The real crystal's pattern can be another.", "It isn't an altermagnet, since a translation takes one spin's atoms to the other's, which makes the two spins' bands the same at every k-point. None of the orders that were searched is one.", "The remaining notes are on the crystal's structure and ground state.", "The magnetic order is undecided, since the lowest states are too close to rank with confidence. DFT often gives a metal weak moments that the real one lacks, so this one's may not be real."]}}